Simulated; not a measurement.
{"formula": "NaHgCl3", "space_group": "Pnma", "property": "band gap", "method": {"name": "HSE06, without phonons or spin–orbit coupling, but for the values that name the coupling", "program": "dft", "known_error": "In our tests on 150 semiconductors to which it gave 1 to 4 eV, HSE06 missed the measured gap by 0.3 eV on average, and was up to about 1 eV too narrow in ionic ones."}, "notes": ["HSE06's band edges were sought on its k-mesh, at points where the ground state's bands lie at or near their edges, and where its own levels pointed to a narrower gap. So a place that symmetry doesn't fix is usually taken from those bands, and is only rough.", "The change that spin–orbit coupling makes to the gap is from HSE06 made self-consistent with it.", "Coordinates of k are in the reciprocal axes of the conventional cell."], "caution": "The crystal's structure or ground state is in some doubt; see the notes after the results.", "structure": {"cell": {"a": 8.219, "b": 4.063, "c": 15.493}, "sites": [["Na", "4c", 0.1287, 0.25, 0.0985], ["Hg", "4c", 0.1542, 0.25, 0.406], ["Cl", "4c", 0.1111, 0.25, 0.9151], ["Cl", "4c", 0.1478, 0.25, 0.5628], ["Cl", "4c", 0.5418, 0.25, 0.2327]], "relaxed_in": "r²SCAN+rVV10", "starting_structure": "a calculated one from the Materials Project"}, "values": {"band_gap_eV": 3.9, "gap_type": "indirect", "valence_top_at": "near k = (0.42, 0, 0)", "conduction_bottom_at": "Γ", "least_direct_gap_eV": 4.11, "least_direct_gap_at": "Γ", "band_gap_with_spin_orbit_eV": 3.88, "least_direct_gap_with_spin_orbit_eV": 4.1}, "ground_state": {"method": "r²SCAN+rVV10", "program": "dft", "energy_above_hull_meV_per_atom": 46, "band_gap_eV": 3.05, "band_gap_with_spin_orbit_eV": 3.02, "magnetic_order": "none"}, "notes_on_the_results": {"notes": ["The remaining notes are on the crystal's structure and ground state.", "The crystal's relaxation moved far from the starting structure."]}, "run_times": {"this_property": ["HSE06 single point with band energies, 2 runs (20 atoms): 25 s (8 k-points, bands at 1 k-point) and 50 s (18 k-points, bands at 7 k-points) on 16 vCPUs (AMD EPYC).", "HSE06+SOC single point with band energies (20 atoms, 8 k-points, bands at 1 k-point): 1.7 min on 32 vCPUs (AMD EPYC).", "Together these used 74 vCPU-minutes."]}}